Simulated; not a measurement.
{"fragment": "Cl", "formula": "Cl", "covered_by": "C*, 6 in the cell, or 5.3 a nm²", "face": "Mo(110)", "about": "Part of a network of reactions for the thermal atomic layer deposition of Mo on itself. The slab was cut from the crystal at rev-vdW-DF2's lattice (a = 3.149 Å), and is 6.7 Å thick, with its lowest 50% of atoms held. In rev-vdW-DF2's tests of this slab with Cl, CO and an adatom, a finer k-mesh than the energies' moved an energy of adsorption by up to 0.03 eV (1.5%), a wider cell (where the site was the same) by 0.02 eV (0.8%), and more held layers by 0.02 eV (0.9%), where the percentages are of those energies' mean size. ", "method": "Plane-wave PAW DFT in our DFT code. rev-vdW-DF2 made the structures and vibrations, from starts that learned potentials proposed, and r²SCAN+rVV10, optB88-vdW and RPBE are single points on those structures. optB88-vdW is close kin to rev-vdW-DF2, so their agreement shows little. RPBE has no dispersion, so it binds large fragments too weakly, to the slab and to each other. A star marks what is adsorbed. Energies are electronic, with no zero-point energy unless they say so. PET-MAD ran with D3 dispersion. The slab is Mo64, with its lowest 32 atoms held, in a cell of 1.12 nm² by 22.5 Å, with a dipole correction. Its k-mesh is 2×2 shifted for structures and 3×3 for energies, which are extrapolated from a Gaussian smearing of 0.2 eV. Each energy had a search for lower electronic states. rev-vdW-DF2's also tested for a magnet, and the other methods have spin only where it found one. In a bond or a structure the slab's atoms are marked (s) and the layer's (l), and z is from the slab's highest atom under the layer alone. Atoms count as bonded within 1.22 times the sum of their covalent radii plus 0.1 Å, and hollows of different stacking aren't told apart. Wavenumbers are with the slab held still, so by the reduced mass the stretch of a bond to one of its atoms is too low, by up to about half where that atom is much the lighter. The layer is held still too, so the stretch of a heavy atom's bond to one of its light atoms can be several times too low. The layer's copies are spectators, and whatever the equation names is added to them. Every structure has that same count, which stay whole on the slab but are arranged anew, and its energy is taken against the layer alone, as its own search arranged it, which needn't be the lowest way. What is added can squeeze the spectators into the rest of a small cell, which can cost more than on a wide face at this coverage. Only a metal atom that is added, bare or in a complex, may bond to spectators, and not if one of its ligands is their like. Any other bond to one counts as another species, and so as another step. Whether such a layer would form, or last at a process's temperature, isn't tested here.", "the_layer_alone_in_rev-vdW-DF2": {"copies_by_their_bonds": {"C to 5 Mo": 3, "C to 4 Mo": 2, "C to 3 Mo": 1}}, "known_errors": ["Against 9 binding energies of H, O and small molecules on Ru, Rh and Ir, derived from measurements, the mean absolute error was 0.33 eV (29% of the mean size) in rev-vdW-DF2, 0.49 (43%) in r²SCAN+rVV10, 0.33 (29%) in optB88-vdW and 0.29 (25%) in RPBE. In rev-vdW-DF2, all of them were too strong. RPBE's error is mostly that of NH₃ and two alkanes, which it binds too weakly or not at all. In rev-vdW-DF2, 7 differences between them of over 0.2 eV (0.61 on average) were 25% off, and 100% had the right sign. So rev-vdW-DF2 missed our pass mark (0.2 eV and 25%, with differences under 50% off and 85% right in sign). Trends between faces are barely tested. No measured case had a halogen, a precursor or a large ligand, or was on Mo or a compound.", "That check is of clean faces. Among spectators only two values were checked, water's binding among O on Ru and CO's barrier to burning among O on Rh (with 0.44 of a layer, against the measured 0.5), and the mean absolute error was 0.18 eV (20% of the mean size) in rev-vdW-DF2, 0.33 (37%) in r²SCAN+rVV10, 0.18 (21%) in optB88-vdW and 0.27 (30%) in RPBE. These are too few for a pass.", "A lower arrangement may exist. A fragment that is no step's reactant has seldom had such a start.", "Of 161 random states and tops on covered faces, a search twice as long from another seed found one lower by over 0.1 eV for 29 (18%), by 1.12 eV at most, and only a higher one for 25. It found one for 1 of the 2 that had none.", "In 14 random cases with no spin in the narrower cells, VASP's r²SCAN+rVV10 gave the saddles' heights over their two ends within 0.008 eV of this program's on average (1.0% of their mean size), and 0.04 eV at worst."], "search": "The learned potential PET-MAD relaxed 56 starts, and then 32 changes to the lowest. Another learned potential relaxed the lowest again. DFT relaxed 4 of the proposed structures.", "reaction": "Cl(g) → Cl*", "its_energy_eV": {"covered": {"rev-vdW-DF2": -4.34, "r²SCAN+rVV10": -4.45, "optB88-vdW": -4.37, "RPBE": -3.9, "range": "0.55 eV, 13% of their mean size (0.11 eV without RPBE)", "signs": "agree"}, "clean": {"rev-vdW-DF2": -4.42, "r²SCAN+rVV10": -4.57, "optB88-vdW": -4.37, "RPBE": -3.83}}, "rise_from_the_clean_face_eV": {"rev-vdW-DF2": 0.08, "r²SCAN+rVV10": 0.12, "optB88-vdW": 0.0, "RPBE": -0.07, "range": "0.19 eV, of values near zero (0.12 eV without RPBE)", "signs": "differ, but only by RPBE's"}, "in_rev-vdW-DF2": {"bonded": "Cl to 3 Mo", "bonded_on_the_clean_face": "Cl to 3 Mo", "bonds_to_the_slab_Å": {"Cl1–Mo(s)": [2.5, 2.5, 2.59]}, "bader_charge_e": -0.57, "work_function_eV": {"the_layer_alone": 5.18, "with_it": 5.04}, "wavenumbers_cm-1": "139 157 260", "to_the_nearest_spectators_Å": ["Cl1–C(l) 3.74", "Cl1–C(l) 3.88", "Cl1–C(l) 4.71"], "structure_Å": "Cl1 0.00 0.00 1.79; Mo(s) -0.25 -1.59 -0.14; Mo(s) -1.37 0.76 -0.17; Mo(s) 1.51 0.62 -0.23; C(l) 3.27 -0.47 0.04; C(l) -1.42 -3.21 0.12; C(l) 1.29 4.46 1.02"}, "notes_on_the_results": {"doubts": ["Cl*, with the layer, moves an atom of the slab by about 1.16 Å, so it doesn't simply lie on the face as that was cut."]}, "run_times": ["a search for a fragment's layers with the learned potential PET-MAD (82 atoms): 2,179 s on 16 vCPUs (AMD EPYC).", "anneals by molecular dynamics, and relaxations with a learned potential, and not DFT (70 atoms): 123 s on one shared H100.", "relaxations with a learned potential, and not DFT, 2 runs (70 to 71 atoms): 1 to 2 s each on one shared H100.", "rev-vdW-DF2 relaxation of a slab in our DFT code, 9 runs (70 to 71 atoms): 46 to 131 s each on 16 vCPUs (AMD EPYC, Intel Xeon).", "rev-vdW-DF2 single point on a slab in our DFT code, with a search for lower electronic states, 3 runs (70 to 71 atoms): 41 to 373 s each on 16 vCPUs (AMD EPYC, Intel Xeon).", "a search for a fragment's poses with the learned potential PET-MAD (65 atoms): 40 s on 16 vCPUs (AMD EPYC).", "a search for a fragment's poses among spectators with the learned potential PET-MAD (71 atoms): 159 s on 16 vCPUs (AMD EPYC).", "r²SCAN+rVV10 single point on a slab in our DFT code, with a search for lower electronic states, 2 runs (70 to 71 atoms): 121 to 246 s each on 16 vCPUs (AMD EPYC, Intel Xeon).", "optB88-vdW single point on a slab in our DFT code, with a search for lower electronic states, 2 runs (70 to 71 atoms): 43 to 100 s each on 16 vCPUs (AMD EPYC, Intel Xeon).", "RPBE single point on a slab in our DFT code, with a search for lower electronic states, 2 runs (70 to 71 atoms): 31 to 118 s each on 16 vCPUs (AMD EPYC, Intel Xeon).", "rev-vdW-DF2 force constants of an adsorbate by finite differences in our DFT code (71 atoms): 104 s on 16 vCPUs (Intel Xeon)."]}